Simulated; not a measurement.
{"formula": "Ag3Au", "space_group": "Pmmn", "property": "Bader charges", "method": {"name": "r²SCAN, with Bader's analysis of the density", "program": "our DFT code", "known_error": "In our tests on over 100 crystals, our DFT code's and VASP's mean charges of an element differed by 0.01 e in the median, and by about 0.3 e at most, in perchlorates, where our DFT code's match a calculation with all the electrons."}, "notes": ["A Bader charge is not an oxidation state: in a salt it's usually smaller, and in an alloy it also counts how the atoms share the space.", "Our own script averages the atoms' charges, and gives any maximum of the density on a bond between two like atoms of a non-metal or metalloid to those atoms.", "Electrons between the atoms, as in an electride, count as an atom's unless the density has a maximum there.", "The values leave out spin–orbit coupling."], "values": {"mean_charges_e": {"Ag": 0.12, "Au": -0.36}, "mean_basin_volumes_Å3": {"Ag": 16.5, "Au": 20.0}}, "structure": {"origin_choice": 2, "cell": {"a": 4.774, "b": 5.811, "c": 5.013}, "sites": [["Ag", "2a", 0.25, 0.25, 0.1653], ["Ag", "4e", 0.25, 0.5003, 0.6681], ["Au", "2b", 0.25, 0.75, 0.1717]], "relaxed_in": "r²SCAN", "starting_structure": "a calculated one from the Open Quantum Materials Database"}, "ground_state": {"method": "r²SCAN", "program": "our DFT code", "energy_above_hull_meV_per_atom": 8, "magnetic_order": "none"}, "notes_on_the_results": {"notes": ["The remaining notes are on the crystal's structure and ground state.", "The crystal lies 8 meV per atom above another structure of this formula, one from the Materials Project in space group Pm-3m."]}, "run_times": {"this_property": ["Our DFT code, r²SCAN single point with Bader charges (8 atoms, 588 k-points): 61 s on 4 vCPUs (Intel Xeon)."]}}